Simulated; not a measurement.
{"formula": "Rb2PbUS4", "space_group": "P2/m", "property": "refractive index and optical absorption", "method": {"name": "r²SCAN+rVV10 by independent particles, moved to HSE06's gap, without excitons, local fields, phonons or spin–orbit coupling", "program": "dft", "known_error": "We have no test on magnets, and in our tests on 54 other crystals with direct gaps over 1.2 eV, it missed the refractive index measured below the gap by 3% on average."}, "notes": ["Spin–orbit coupling, which is left out, splits a partly filled f shell, and may change the gap and this spectrum markedly.", "The onsets share the error of HSE06's gap. We have no test on such magnets, and in our tests on four magnetic dioxides of actinides HSE06 missed the measured gap by 0.3 eV on average.", "The remaining notes are on the crystal's structure and ground state.", "A partly filled 5f shell has several states in r²SCAN, and a calculation can end in one that is up to 0.1 eV per atom above the lowest, with another gap and another ranking of the magnetic orders.", "The ground state's moments on uranium are the spins alone, without the orbital moments that spin–orbit coupling brings. The real moments on uranium, and their order, may be quite different, or they may vanish.", "r²SCAN puts the filled 5f levels of uranium too high and the empty ones too low, so the real gap may be much wider than r²SCAN's.", "r²SCAN+rVV10 can choose the wrong magnetic order, or give one to a crystal that really has none."], "caution": "Some of these results are doubtful; see the notes after them.", "structure": {"cell": {"a": 7.327, "b": 4.194, "c": 7.891, "beta": 107.41}, "sites": [["Rb", "1a", 0, 0, 0], ["Rb", "1e", 0.5, 0.5, 0], ["Pb", "1f", 0, 0.5, 0.5], ["U", "1g", 0.5, 0, 0.5], ["S", "2m", 0.2623, 0, 0.6996], ["S", "2n", 0.2873, 0.5, 0.3047]], "relaxed_in": "r²SCAN+rVV10", "starting_structure": "a calculated one from the Alexandria database"}, "values": {"refractive_index_at_long_wavelengths": 2.23, "electronic_permittivity": 4.98, "refractive_index_at_589_nm": 2.34, "refractive_index_at_589_nm_by_polarisation": {"nearly perpendicular to the ab plane": 2.18, "at 5° from a": 2.4, "along b": 2.43}, "birefringence_at_long_wavelengths": 0.186, "birefringence_at_589_nm": 0.252, "abbe_number": null, "onset_of_direct_absorption_at_1_per_μm_eV": 2.77, "onset_above_band_gap_eV": 0.29, "onset_of_direct_absorption_at_10_per_μm_eV": 3.14, "direct_absorption_at_589_nm_per_μm": 0, "efficiency_of_an_ideal_solar_cell_0.5_μm_thick_by_direct_absorption_percent": 7.0}, "ground_state": {"method": "r²SCAN+rVV10", "program": "dft", "energy_above_hull_meV_per_atom": 0, "magnetic_order": "antiferromagnetic", "kind_of_order_is_decided_in_this_method": false}, "notes_on_the_results": {"notes": ["Every transition is moved up by 1.62 eV, which makes the least direct gap 2.58 eV, as in HSE06. The band gap in HSE06 is 2.48 eV, and without phonons nothing is absorbed between the two.", "The transition across r²SCAN+rVV10's least direct gap is forbidden or nearly so: its Kane energy 2|p|²/m is under 0.01 eV. The first transition at that point whose mean Kane energy is 1 eV or more lies 2.77 eV higher.", "Some polarisation reaches 1 per μm at 2.65 eV, and at 3.47 eV all of them do, a spread of 0.82 eV. The first polarisation lies along b and the last perpendicular to the ab plane, 90° apart. In between, the strongest absorption falls back to 1.8 per μm, at 3.04 eV.", "Up to 10 eV, the mean ε₂, smoothed by 0.1 eV, has peaks of 1.8 at 3.2 eV, 8.8 at 6.0 eV, 9.5 at 7.1 eV and 4.2 at 9.6 eV.", "The mean index rises by 0.1102 from 656 to 486 nm, for an Abbe number of 12.2, which doesn't count, since the crystal absorbs at or near those wavelengths.", "Sunlight (AM1.5G) offers 6.4 mA/cm² above the band gap of 2.48 eV, of which a film 500 nm thick on a mirror, with no reflection at its front, absorbs 3.5 by direct transitions. With only the radiative loss of a perfect absorber with that gap, a film's efficiency would be 7.0%. That is as uncertain as the absorption near the edge.", "The shift exceeds the gap that it corrects, so the strength of the absorption near the edge is uncertain. Where that absorption is strong, the index is uncertain too, even at long wavelengths. In a magnet one shift for all transitions is crude, and those within an ion's own shell, which colour many such crystals, are missing. With Pb and uranium, spin–orbit coupling could lower the edge by anything from almost nothing to about 1.2 eV, and no value from this spectrum is corrected for that. If p, d or f levels of Pb and uranium form a band edge, spin–orbit coupling mixes them, which can brighten a weak or forbidden transition, though not one that parity forbids, and can shrink the spread between polarisations. r²SCAN+rVV10 misplaces the f levels of uranium, so the transitions from or to them are unreliable.", "The remaining notes are on the crystal's structure and ground state.", "The magnetic order is undecided, since the lowest states are too close to rank with confidence."]}, "run_times": {"this_property": ["HSE06 single point with band energies, 2 runs (16 atoms, 18 k-points, bands at 6 k-points, spin-polarised): 9.1 to 25 min each on 16 vCPUs (Intel Xeon).", "PBEsol+U single point, 2 runs (16 atoms, 6 k-points, spin-polarised): 22 to 94 s each on 4 vCPUs (Intel Xeon).", "PBEsol+U search for the lowest filling of the orbitals (16 atoms, 6 k-points, spin-polarised, light settings): 5.5 min on 4 vCPUs (Intel Xeon).", "r²SCAN+rVV10 single point with independent-particle optics, 2 runs (16 atoms, 80 k-points, spin-polarised): 1.7 min (1 k-point for the optics, 50 empty bands) and 7.9 min (106 empty bands, k·p interpolation between the k-points) on 16 vCPUs.", "Together these used 12 vCPU-hours."]}}